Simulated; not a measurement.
{"material": "monolayer WSi₂N₄ on Zr(10-10)", "family": "contacts to monolayer semiconductors", "design": {"channel": "WSi2N4", "contact": "Zr", "face": "(10-10)"}, "system": "monolayer WSi₂N₄ on Zr(10-10)", "channel": "WSi₂N₄", "contact": "Zr", "contact_structure": "hcp", "contact_face": "(10-10)", "method": "One unstrained sheet on a slab of the contact, relaxed in r²SCAN+rVV10 by our DFT code, with 0.1 eV of Gaussian smearing, from a structure that the learned potential PET-MAD had chosen and relaxed. The free sheet's HSE06 band edges, with spin–orbit shifts from r²SCAN in VASP, are placed by the electrostatic potential at the sheet's innermost atoms. The values are the cells' weighted mean.", "check_against_measurements": {"summary": "Against published spectra of 18 monolayers on clean conductors (such as those of Bruix et al.), hole barriers were 0.20 eV off (root mean square, and 0.64 at worst), and the change from one channel to another 0.13 eV off, while three monolayer transistors' electron barriers (Xing et al. and Liu et al.) were 0.16 to 0.63 eV under the calculated ones. The change from one contact to another is much less sure: in those spectra it was 0.23 eV off, no better than predicting no change (0.20), and in devices, mostly of thicker flakes that were calculated as one sheet, it was 0.34 eV off against 0.42, a gain that rests on one laboratory's series, with only 5 of 14 large calculated changes measured at half their size or more. One more measured contact gave no result, as its relaxation didn't settle. A later comparison, with one spectrum each of MoSSe, WSSe, PtTe₂, phosphorene, arsenene and PbI₂ (such as that of Sakano et al.), was worse: their hole barriers were 0.38 eV off (0.73 for phosphorene), and a change of channel 0.41 eV, against 0.73 for predicting none. Beyond those, only the dichalcogenides of Mo and W, PtSe₂, InSe and GaSe were compared. The other properties, the metallic compounds and most of the other contacts weren't.", "properties": {"electron barrier": {"bar": "missed, with an error of 0.23 eV in a change of contact in spectra, against 0.20 for predicting no change, though it met the bar in devices and, over all the spectra, for a change of channel", "least_change_taken_as_resolved": "0.45 eV"}, "hole barrier": {"bar": "missed, with an error of 0.23 eV in a change of contact in spectra, against 0.20 for predicting no change, though it met the bar in devices and, over all the spectra, for a change of channel", "least_change_taken_as_resolved": "0.45 eV"}}, "failed": {"a barrier's change between two contacts, against spectra": "an error in a change of 0.23 eV, against a bar of 0.40 and 0.20 for predicting no change, though it beat that against devices"}}, "limits": "This is an ideal, clean and static contact to an undoped sheet, unlike a metal that is evaporated straight onto one. The free sheet's edges are moved rigidly, which leaves out the contact's screening of the gap and the mixing of their states. Barriers read from transistors can be far lower. Only pure Fe, Co and Ni have spin, and no charge density wave is looked for, though a contact's free top layer can relax into one. The sheet can shift one thin slab's work function by up to about 0.3 eV.", "caution": "Some of these results are doubtful; see the notes after them.", "definitions": "The electron barrier is the sheet's conduction edge less the Fermi level, and the hole barrier the Fermi level less its valence edge. The spacing is between the two facing planes of atoms. The work of separation parts the two without letting either relax.", "free_sheet": {"structure": "MoSi₂N₄ type (α₁)", "lattice_A": [2.892, 2.892], "ionisation_energy_eV": 5.548, "electron_affinity_eV": 2.854}, "values": {"electron_barrier_eV": 0.369, "hole_barrier_eV": 2.325, "work_function_of_slab_underside_eV": 3.842, "vacuum_level_change_on_adding_sheet_eV": -0.609, "rigid_work_of_separation_J_per_m2": 1.02, "spacing_between_outer_planes_A": 2.59}, "cells": [{"contact_thickness": "6 planes", "contact_strains": [0.0221, -0.0251], "area_A2": 115.88, "weight": 0.5, "values": {"electron_barrier_eV": 0.63, "hole_barrier_eV": 2.064, "work_function_of_slab_underside_eV": 3.848, "vacuum_level_change_on_adding_sheet_eV": -0.345, "rigid_work_of_separation_J_per_m2": 1.324, "spacing_between_outer_planes_A": 2.617}, "largest_force_eV_per_A": 0.037, "structure_from_learned_potential": {"cell_A": [[0.0, 5.009, 0.0], [-23.135, 0.0, 0.0], [0.0, 0.0, 29.466]], "symbols": ["W", "N", "Si", "N", "N", "Si", "N", "W", "N", "Si", "N", "N", "Si", "N", "W", "N", "Si", "N", "N", "Si", "N", "W", "N", "Si", "N", "N", "Si", "N", "W", "N", "Si", "N", "N", "Si", "N", "W", "N", "Si", "N", "N", "Si", "N", "W", "N", "Si", "N", "N", "Si", "N", "W", "N", "Si", "N", "N", "Si", "N", "W", "N", "Si", "N", "N", "Si", "N", "W", "N", "Si", "N", "N", "Si", "N", "W", "N", "Si", "N", "N", "Si", "N", "W", "N", "Si", "N", "N", "Si", "N", "W", "N", "Si", "N", "N", "Si", "N", "W", "N", "Si", "N", "N", "Si", "N", "W", "N", "Si", "N", "N", "Si", "N", "W", "N", "Si", "N", "N", "Si", "N", "Zr", "Zr", "Zr", "Zr", "Zr", "Zr", "Zr", "Zr", "Zr", "Zr", "Zr", "Zr", "Zr", "Zr", "Zr", "Zr", "Zr", "Zr", "Zr", "Zr", "Zr", "Zr", "Zr", "Zr", "Zr", "Zr", "Zr", "Zr", "Zr", "Zr", "Zr", "Zr", "Zr", "Zr", "Zr", "Zr", "Zr", "Zr", "Zr", "Zr", "Zr", "Zr"], "positions_A": [[-20.648, -0.766, 18.858], [-20.624, 0.905, 20.122], [-20.618, 0.9, 21.853], [-19.164, 0.058, 22.316], [-20.686, 0.896, 17.573], [-20.729, 0.915, 15.884], [-19.3, 0.065, 15.257], [-22.093, 1.745, 18.899], [-22.07, 3.412, 20.167], [-22.065, 3.41, 21.896], [-20.607, 2.57, 22.359], [-22.12, 3.423, 17.623], [-22.15, 3.406, 15.932], [-20.735, 2.576, 15.336], [-17.754, -0.778, 18.777], [-17.737, 0.893, 20.041], [-17.733, 0.889, 21.774], [-16.289, 0.048, 22.257], [-17.784, 0.885, 17.492], [-17.813, 0.904, 15.801], [-16.351, 0.066, 15.216], [-19.204, 1.733, 18.81], [-19.179, 3.4, 20.08], [-19.174, 3.398, 21.812], [-17.724, 2.556, 22.283], [-19.231, 3.41, 17.534], [-19.264, 3.392, 15.842], [-17.819, 2.574, 15.258], [-14.855, -0.78, 18.74], [-14.855, 0.889, 20.006], [-14.856, 0.884, 21.74], [-13.421, 0.047, 22.255], [-14.856, 0.887, 17.449], [-14.855, 0.896, 15.753], [-13.36, 0.066, 15.214], [-16.305, 1.724, 18.746], [-16.295, 3.392, 20.017], [-16.293, 3.389, 21.75], [-14.855, 2.55, 22.25], [-16.314, 3.396, 17.47], [-16.337, 3.389, 15.778], [-14.856, 2.579, 15.198], [-11.956, -0.778, 18.773], [-11.973, 0.893, 20.038], [-11.979, 0.889, 21.77], [-10.547, 0.057, 22.312], [-11.927, 0.885, 17.488], [-11.896, 0.904, 15.797], [-10.409, 0.065, 15.252], [-13.404, 1.723, 18.744], [-13.415, 3.392, 20.015], [-13.418, 3.389, 21.748], [-11.986, 2.556, 22.28], [-13.397, 3.396, 17.467], [-13.372, 3.389, 15.776], [-11.89, 2.574, 15.255], [-9.061, -0.767, 18.854], [-9.087, 0.904, 20.117], [-9.095, 0.9, 21.848], [-7.657, 0.073, 22.395], [-9.023, 0.894, 17.568], [-8.977, 0.913, 15.879], [-7.511, 0.068, 15.337], [-10.505, 1.732, 18.805], [-10.532, 3.399, 20.076], [-10.538, 3.397, 21.807], [-9.105, 2.569, 22.355], [-10.478, 3.409, 17.53], [-10.443, 3.392, 15.838], [-8.971, 2.575, 15.333], [-6.172, -0.756, 18.938], [-6.192, 0.915, 20.201], [-6.198, 0.912, 21.929], [-4.748, 0.085, 22.455], [-6.144, 0.908, 17.66], [-6.109, 0.927, 15.977], [-4.68, 0.075, 15.404], [-7.616, 1.744, 18.895], [-7.641, 3.411, 20.163], [-7.648, 3.409, 21.893], [-6.204, 2.584, 22.432], [-7.588, 3.422, 17.62], [-7.554, 3.404, 15.929], [-6.107, 2.579, 15.42], [-3.287, -0.751, 18.975], [-3.288, 0.92, 20.238], [-3.289, 0.917, 21.965], [-1.83, 0.085, 22.457], [-3.286, 0.916, 17.703], [-3.284, 0.934, 16.024], [-1.887, 0.076, 15.404], [-4.73, 1.754, 18.964], [-4.741, 3.421, 20.228], [-4.744, 3.419, 21.956], [-3.289, 2.591, 22.466], [-4.717, 3.43, 17.687], [-4.702, 3.42, 15.996], [-3.284, 2.581, 15.457], [-0.401, -0.755, 18.941], [-0.384, 0.916, 20.203], [-0.38, 0.912, 21.932], [1.08, 0.073, 22.398], [-0.429, 0.909, 17.662], [-0.46, 0.928, 15.98], [0.942, 0.069, 15.34], [-1.844, 1.754, 18.965], [-1.836, 3.421, 20.23], [-1.834, 3.42, 21.957], [-0.373, 2.585, 22.435], [-1.856, 3.431, 17.688], [-1.868, 3.421, 15.998], [-0.462, 2.58, 15.423], [0.165, -0.016, 12.919], [-3.297, -0.058, 12.942], [-6.768, -0.01, 12.913], [-10.079, 0.038, 12.868], [-13.306, 0.059, 12.842], [-16.419, 0.057, 12.845], [-19.65, 0.033, 12.874], [-21.293, 2.52, 12.25], [-1.557, 2.464, 12.182], [-5.03, 2.468, 12.183], [-8.432, 2.522, 12.255], [-11.724, 2.544, 12.336], [-14.859, 2.552, 12.644], [-17.996, 2.543, 12.334], [-21.482, 0.0, 10.208], [-1.652, 0.0, 10.208], [-4.958, 0.0, 10.208], [-8.262, 0.0, 10.208], [-11.567, 0.0, 10.208], [-14.872, 0.0, 10.208], [-18.177, 0.0, 10.208], [-19.83, 2.504, 9.638], [0.0, 2.504, 9.638], [-3.305, 2.504, 9.638], [-6.61, 2.504, 9.638], [-9.915, 2.504, 9.638], [-13.22, 2.504, 9.638], [-16.525, 2.504, 9.638], [-19.83, 0.0, 7.617], [0.0, 0.0, 7.617], [-3.305, 0.0, 7.617], [-6.61, 0.0, 7.617], [-9.915, 0.0, 7.617], [-13.22, 0.0, 7.617], [-16.525, 0.0, 7.617], [-18.177, 2.504, 7.0], [-21.482, 2.504, 7.0], [-1.652, 2.504, 7.0], [-4.958, 2.504, 7.0], [-8.262, 2.504, 7.0], [-11.567, 2.504, 7.0], [-14.872, 2.504, 7.0]]}, "structure_after_dft": {"cell_A": [[0.0, 5.009, 0.0], [-23.135, 0.0, 0.0], [0.0, 0.0, 29.466]], "symbols": ["W", "N", "Si", "N", "N", "Si", "N", "W", "N", "Si", "N", "N", "Si", "N", "W", "N", "Si", "N", "N", "Si", "N", "W", "N", "Si", "N", "N", "Si", "N", "W", "N", "Si", "N", "N", "Si", "N", "W", "N", "Si", "N", "N", "Si", "N", "W", "N", "Si", "N", "N", "Si", "N", "W", "N", "Si", "N", "N", "Si", "N", "W", "N", "Si", "N", "N", "Si", "N", "W", "N", "Si", "N", "N", "Si", "N", "W", "N", "Si", "N", "N", "Si", "N", "W", "N", "Si", "N", "N", "Si", "N", "W", "N", "Si", "N", "N", "Si", "N", "W", "N", "Si", "N", "N", "Si", "N", "W", "N", "Si", "N", "N", "Si", "N", "W", "N", "Si", "N", "N", "Si", "N", "Zr", "Zr", "Zr", "Zr", "Zr", "Zr", "Zr", "Zr", "Zr", "Zr", "Zr", "Zr", "Zr", "Zr", "Zr", "Zr", "Zr", "Zr", "Zr", "Zr", "Zr", "Zr", "Zr", "Zr", "Zr", "Zr", "Zr", "Zr", "Zr", "Zr", "Zr", "Zr", "Zr", "Zr", "Zr", "Zr", "Zr", "Zr", "Zr", "Zr", "Zr", "Zr"], "positions_A": [[-20.63, -0.775, 18.985], [-20.616, 0.897, 20.229], [-20.606, 0.893, 21.966], [-19.164, 0.056, 22.433], [-20.66, 0.881, 17.715], [-20.669, 0.901, 15.994], [-19.25, 0.056, 15.403], [-22.075, 1.73, 19.008], [-22.062, 3.397, 20.263], [-22.054, 3.398, 21.999], [-20.607, 2.562, 22.462], [-22.1, 3.411, 17.762], [-22.102, 3.389, 16.041], [-20.673, 2.569, 15.532], [-17.735, -0.774, 18.936], [-17.729, 0.896, 20.18], [-17.72, 0.892, 21.913], [-16.287, 0.054, 22.416], [-17.75, 0.879, 17.659], [-17.729, 0.903, 15.939], [-16.37, 0.044, 15.282], [-19.181, 1.729, 18.945], [-19.174, 3.395, 20.205], [-19.162, 3.395, 21.94], [-17.722, 2.558, 22.418], [-19.205, 3.414, 17.705], [-19.197, 3.389, 15.985], [-17.764, 2.573, 15.479], [-14.846, -0.743, 18.92], [-14.845, 0.901, 20.198], [-14.845, 0.894, 21.923], [-13.401, 0.053, 22.411], [-14.848, 0.896, 17.721], [-14.852, 0.981, 14.722], [-13.331, 0.045, 15.279], [-16.265, 1.719, 18.912], [-16.287, 3.401, 20.172], [-16.282, 3.397, 21.901], [-14.844, 2.564, 22.414], [-16.292, 3.422, 17.662], [-16.279, 3.413, 15.947], [-14.85, 2.617, 15.402], [-11.957, -0.775, 18.927], [-11.96, 0.895, 20.172], [-11.97, 0.891, 21.905], [-10.526, 0.054, 22.421], [-11.945, 0.879, 17.65], [-11.968, 0.904, 15.93], [-10.443, 0.057, 15.395], [-13.428, 1.719, 18.908], [-13.402, 3.401, 20.167], [-13.408, 3.396, 21.896], [-11.966, 2.557, 22.409], [-13.403, 3.422, 17.657], [-13.419, 3.414, 15.942], [-11.932, 2.574, 15.471], [-9.061, -0.777, 18.972], [-9.073, 0.895, 20.215], [-9.085, 0.891, 21.952], [-7.639, 0.06, 22.471], [-9.03, 0.879, 17.702], [-9.019, 0.901, 15.984], [-7.538, 0.054, 15.458], [-10.51, 1.728, 18.934], [-10.516, 3.394, 20.194], [-10.529, 3.393, 21.929], [-9.084, 2.56, 22.448], [-10.487, 3.412, 17.694], [-10.496, 3.387, 15.975], [-9.016, 2.569, 15.519], [-6.168, -0.776, 19.031], [-6.182, 0.898, 20.274], [-6.188, 0.896, 22.011], [-4.737, 0.067, 22.518], [-6.143, 0.882, 17.77], [-6.126, 0.903, 16.056], [-4.675, 0.053, 15.523], [-7.614, 1.728, 18.992], [-7.628, 3.395, 20.248], [-7.638, 3.396, 21.985], [-6.189, 2.567, 22.501], [-7.59, 3.411, 17.749], [-7.585, 3.389, 16.028], [-6.128, 2.562, 15.576], [-3.278, -0.774, 19.066], [-3.28, 0.9, 20.309], [-3.28, 0.899, 22.044], [-1.825, 0.069, 22.525], [-3.275, 0.888, 17.816], [-3.266, 0.903, 16.11], [-1.857, 0.05, 15.542], [-4.723, 1.732, 19.048], [-4.732, 3.399, 20.3], [-4.735, 3.402, 22.036], [-3.281, 2.573, 22.531], [-4.71, 3.41, 17.8], [-4.704, 3.391, 16.08], [-3.269, 2.556, 15.605], [-0.387, -0.774, 19.044], [-0.375, 0.899, 20.287], [-0.371, 0.898, 22.023], [1.081, 0.062, 22.485], [-0.407, 0.886, 17.787], [-0.421, 0.901, 16.075], [0.987, 0.054, 15.475], [-1.832, 1.732, 19.058], [-1.827, 3.4, 20.308], [-1.825, 3.403, 22.043], [-0.37, 2.57, 22.513], [-1.84, 3.408, 17.811], [-1.84, 3.393, 16.093], [-0.42, 2.559, 15.584], [0.241, -0.024, 12.886], [-3.487, -0.032, 12.892], [-6.751, -0.025, 12.86], [-10.027, -0.048, 12.888], [-13.219, -0.06, 12.783], [-16.495, -0.066, 12.789], [-19.744, -0.053, 12.876], [-21.4, 2.482, 12.024], [-1.63, 2.485, 11.953], [-5.035, 2.486, 11.996], [-8.351, 2.485, 11.991], [-11.587, 2.445, 12.041], [-14.867, 2.427, 12.074], [-18.155, 2.444, 12.019], [-21.482, 0.0, 10.091], [-1.652, 0.0, 10.091], [-4.958, 0.0, 10.091], [-8.262, 0.0, 10.091], [-11.567, 0.0, 10.091], [-14.872, 0.0, 10.091], [-18.177, 0.0, 10.091], [-19.83, 2.504, 9.279], [0.0, 2.504, 9.279], [-3.305, 2.504, 9.279], [-6.61, 2.504, 9.279], [-9.915, 2.504, 9.279], [-13.22, 2.504, 9.279], [-16.525, 2.504, 9.279], [-19.83, 0.0, 7.385], [0.0, 0.0, 7.385], [-3.305, 0.0, 7.385], [-6.61, 0.0, 7.385], [-9.915, 0.0, 7.385], [-13.22, 0.0, 7.385], [-16.525, 0.0, 7.385], [-18.177, 2.504, 6.562], [-21.482, 2.504, 6.562], [-1.652, 2.504, 6.562], [-4.958, 2.504, 6.562], [-8.262, 2.504, 6.562], [-11.567, 2.504, 6.562], [-14.872, 2.504, 6.562]]}}, {"contact_thickness": "8 planes", "contact_strains": [0.0221, -0.0251], "area_A2": 115.88, "weight": 0.5, "values": {"electron_barrier_eV": 0.107, "hole_barrier_eV": 2.587, "work_function_of_slab_underside_eV": 3.836, "vacuum_level_change_on_adding_sheet_eV": -0.874, "rigid_work_of_separation_J_per_m2": 0.715, "spacing_between_outer_planes_A": 2.563}, "largest_force_eV_per_A": 0.027, "structure_from_learned_potential": {"cell_A": [[0.0, 5.009, 0.0], [-23.135, 0.0, 0.0], [0.0, 0.0, 32.573]], "symbols": ["W", "N", "Si", "N", "N", "Si", "N", "W", "N", "Si", "N", "N", "Si", "N", "W", "N", "Si", "N", "N", "Si", "N", "W", "N", "Si", "N", "N", "Si", "N", "W", "N", "Si", "N", "N", "Si", "N", "W", "N", "Si", "N", "N", "Si", "N", "W", "N", "Si", "N", "N", "Si", "N", "W", "N", "Si", "N", "N", "Si", "N", "W", "N", "Si", "N", "N", "Si", "N", "W", "N", "Si", "N", "N", "Si", "N", "W", "N", "Si", "N", "N", "Si", "N", "W", "N", "Si", "N", "N", "Si", "N", "W", "N", "Si", "N", "N", "Si", "N", "W", "N", "Si", "N", "N", "Si", "N", "W", "N", "Si", "N", "N", "Si", "N", "W", "N", "Si", "N", "N", "Si", "N", "Zr", "Zr", "Zr", "Zr", "Zr", "Zr", "Zr", "Zr", "Zr", "Zr", "Zr", "Zr", "Zr", "Zr", "Zr", "Zr", "Zr", "Zr", "Zr", "Zr", "Zr", "Zr", "Zr", "Zr", "Zr", "Zr", "Zr", "Zr", "Zr", "Zr", "Zr", "Zr", "Zr", "Zr", "Zr", "Zr", "Zr", "Zr", "Zr", "Zr", "Zr", "Zr", "Zr", "Zr", "Zr", "Zr", "Zr", "Zr", "Zr", "Zr", "Zr", "Zr", "Zr", "Zr", "Zr", "Zr"], "positions_A": [[-35.294, 4.239, 21.948], [-35.314, 5.912, 23.209], [-35.32, 5.907, 24.941], [-33.884, 5.078, 25.481], [-35.265, 5.897, 20.658], [-35.229, 5.92, 18.966], [-33.755, 5.076, 18.414], [-36.741, 6.739, 21.908], [-36.757, 8.406, 23.182], [-36.762, 8.405, 24.914], [-35.327, 7.575, 25.45], [-36.724, 8.42, 20.637], [-36.702, 8.399, 18.942], [-35.228, 7.586, 18.441], [-32.403, 4.25, 22.021], [-32.424, 5.922, 23.283], [-32.429, 5.919, 25.013], [-30.985, 5.092, 25.546], [-32.372, 5.909, 20.737], [-32.335, 5.93, 19.049], [-30.886, 5.081, 18.485], [-33.847, 6.749, 21.977], [-33.87, 8.416, 23.248], [-33.876, 8.416, 24.978], [-32.436, 7.59, 25.519], [-33.823, 8.43, 20.705], [-33.795, 8.407, 19.012], [-32.338, 7.586, 18.513], [-29.516, 4.257, 22.075], [-29.525, 5.93, 23.337], [-29.528, 5.928, 25.065], [-28.074, 5.098, 25.573], [-29.502, 5.919, 20.801], [-29.485, 5.936, 19.121], [-28.071, 5.084, 18.517], [-30.959, 6.76, 22.049], [-30.976, 8.427, 23.316], [-30.98, 8.428, 25.045], [-29.53, 7.601, 25.568], [-30.941, 8.439, 20.773], [-30.92, 8.419, 19.079], [-29.487, 7.585, 18.569], [-26.629, 4.257, 22.075], [-26.622, 5.93, 23.338], [-26.62, 5.928, 25.065], [-25.162, 5.092, 25.546], [-26.642, 5.919, 20.8], [-26.656, 5.936, 19.12], [-25.254, 5.081, 18.484], [-28.072, 6.764, 22.082], [-28.073, 8.432, 23.346], [-28.074, 8.433, 25.073], [-26.617, 7.601, 25.568], [-28.072, 8.442, 20.804], [-28.071, 8.426, 19.111], [-26.655, 7.586, 18.569], [-23.742, 4.25, 22.022], [-23.723, 5.922, 23.284], [-23.719, 5.919, 25.014], [-22.263, 5.078, 25.482], [-23.772, 5.909, 20.738], [-23.806, 5.93, 19.05], [-22.386, 5.076, 18.416], [-25.186, 6.76, 22.05], [-25.171, 8.427, 23.317], [-25.168, 8.428, 25.045], [-23.711, 7.59, 25.52], [-25.203, 8.439, 20.774], [-25.221, 8.419, 19.079], [-23.803, 7.586, 18.514], [-20.85, 4.24, 21.949], [-20.832, 5.912, 23.21], [-20.828, 5.908, 24.943], [-19.379, 5.066, 25.419], [-20.879, 5.897, 20.66], [-20.912, 5.92, 18.968], [-19.464, 5.075, 18.35], [-22.297, 6.749, 21.978], [-22.277, 8.416, 23.249], [-22.272, 8.416, 24.98], [-20.819, 7.576, 25.452], [-22.321, 8.43, 20.707], [-22.346, 8.407, 19.014], [-20.913, 7.585, 18.442], [-17.954, 4.232, 21.898], [-17.947, 5.904, 23.159], [-17.946, 5.899, 24.892], [-16.506, 5.06, 25.392], [-17.966, 5.89, 20.606], [-17.978, 5.914, 18.911], [-16.504, 5.075, 18.325], [-19.404, 6.739, 21.91], [-19.389, 8.406, 23.183], [-19.386, 8.405, 24.915], [-17.942, 7.566, 25.404], [-19.42, 8.42, 20.638], [-19.439, 8.399, 18.943], [-17.98, 7.586, 18.389], [-15.055, 4.232, 21.897], [-15.064, 5.904, 23.159], [-15.067, 5.899, 24.892], [-13.632, 5.065, 25.418], [-15.044, 5.89, 20.605], [-15.028, 5.914, 18.91], [-13.543, 5.075, 18.348], [-16.505, 6.734, 21.881], [-16.506, 8.402, 23.156], [-16.506, 8.401, 24.888], [-15.07, 7.565, 25.403], [-16.504, 8.415, 20.609], [-16.503, 8.397, 18.914], [-15.026, 7.586, 18.388], [0.172, 0.023, 15.975], [-3.211, 0.005, 16.012], [-6.664, 0.009, 16.008], [-10.057, 0.028, 15.967], [-13.314, 0.055, 15.938], [-16.508, 0.063, 15.923], [-19.702, 0.052, 15.942], [-21.331, 2.532, 15.184], [-1.52, 2.509, 15.114], [-4.927, 2.5, 15.091], [-8.343, 2.51, 15.114], [-11.673, 2.532, 15.186], [-14.903, 2.545, 15.229], [-18.101, 2.545, 15.227], [-21.482, 0.0, 13.241], [-1.652, 0.0, 13.241], [-4.958, 0.0, 13.241], [-8.262, 0.0, 13.241], [-11.567, 0.0, 13.241], [-14.872, 0.0, 13.241], [-18.177, 0.0, 13.241], [-19.83, 2.504, 12.454], [0.0, 2.504, 12.454], [-3.305, 2.504, 12.454], [-6.61, 2.504, 12.454], [-9.915, 2.504, 12.454], [-13.22, 2.504, 12.454], [-16.525, 2.504, 12.454], [-19.83, 0.0, 10.484], [0.0, 0.0, 10.484], [-3.305, 0.0, 10.484], [-6.61, 0.0, 10.484], [-9.915, 0.0, 10.484], [-13.22, 0.0, 10.484], [-16.525, 0.0, 10.484], [-18.177, 2.504, 9.687], [-21.482, 2.504, 9.687], [-1.652, 2.504, 9.687], [-4.958, 2.504, 9.687], [-8.262, 2.504, 9.687], [-11.567, 2.504, 9.687], [-14.872, 2.504, 9.687], [-18.177, 0.0, 7.78], [-21.482, 0.0, 7.78], [-1.652, 0.0, 7.78], [-4.958, 0.0, 7.78], [-8.262, 0.0, 7.78], [-11.567, 0.0, 7.78], [-14.872, 0.0, 7.78], [-16.525, 2.504, 7.0], [-19.83, 2.504, 7.0], [0.0, 2.504, 7.0], [-3.305, 2.504, 7.0], [-6.61, 2.504, 7.0], [-9.915, 2.504, 7.0], [-13.22, 2.504, 7.0]]}, "structure_after_dft": {"cell_A": [[0.0, 5.009, 0.0], [-23.135, 0.0, 0.0], [0.0, 0.0, 32.573]], "symbols": ["W", "N", "Si", "N", "N", "Si", "N", "W", "N", "Si", "N", "N", "Si", "N", "W", "N", "Si", "N", "N", "Si", "N", "W", "N", "Si", "N", "N", "Si", "N", "W", "N", "Si", "N", "N", "Si", "N", "W", "N", "Si", "N", "N", "Si", "N", "W", "N", "Si", "N", "N", "Si", "N", "W", "N", "Si", "N", "N", "Si", "N", "W", "N", "Si", "N", "N", "Si", "N", "W", "N", "Si", "N", "N", "Si", "N", "W", "N", "Si", "N", "N", "Si", "N", "W", "N", "Si", "N", "N", "Si", "N", "W", "N", "Si", "N", "N", "Si", "N", "W", "N", "Si", "N", "N", "Si", "N", "W", "N", "Si", "N", "N", "Si", "N", "W", "N", "Si", "N", "N", "Si", "N", "Zr", "Zr", "Zr", "Zr", "Zr", "Zr", "Zr", "Zr", "Zr", "Zr", "Zr", "Zr", "Zr", "Zr", "Zr", "Zr", "Zr", "Zr", "Zr", "Zr", "Zr", "Zr", "Zr", "Zr", "Zr", "Zr", "Zr", "Zr", "Zr", "Zr", "Zr", "Zr", "Zr", "Zr", "Zr", "Zr", "Zr", "Zr", "Zr", "Zr", "Zr", "Zr", "Zr", "Zr", "Zr", "Zr", "Zr", "Zr", "Zr", "Zr", "Zr", "Zr", "Zr", "Zr", "Zr", "Zr"], "positions_A": [[-35.317, 4.206, 21.989], [-35.342, 5.879, 23.228], [-35.349, 5.874, 24.964], [-33.916, 5.044, 25.502], [-35.279, 5.862, 20.719], [-35.242, 5.883, 18.988], [-33.768, 5.035, 18.493], [-36.765, 6.706, 21.935], [-36.785, 8.372, 23.196], [-36.79, 8.373, 24.931], [-35.358, 7.541, 25.464], [-36.74, 8.391, 20.704], [-36.723, 8.37, 18.978], [-35.249, 7.552, 18.55], [-32.426, 4.214, 22.075], [-32.452, 5.886, 23.319], [-32.458, 5.884, 25.054], [-31.015, 5.057, 25.583], [-32.389, 5.869, 20.809], [-32.353, 5.884, 19.081], [-30.897, 5.033, 18.587], [-33.869, 6.714, 22.02], [-33.898, 8.38, 23.278], [-33.906, 8.382, 25.012], [-32.468, 7.555, 25.549], [-33.839, 8.397, 20.781], [-33.816, 8.372, 19.055], [-32.36, 7.546, 18.631], [-29.54, 4.217, 22.148], [-29.553, 5.892, 23.39], [-29.553, 5.893, 25.122], [-28.096, 5.064, 25.618], [-29.525, 5.878, 20.898], [-29.503, 5.884, 19.186], [-28.097, 5.026, 18.65], [-30.984, 6.722, 22.11], [-31.004, 8.389, 23.363], [-31.008, 8.393, 25.096], [-29.557, 7.566, 25.612], [-30.957, 8.4, 20.864], [-30.942, 8.374, 19.138], [-29.507, 7.534, 18.689], [-26.653, 4.217, 22.147], [-26.64, 5.892, 23.389], [-26.64, 5.893, 25.121], [-25.178, 5.057, 25.582], [-26.669, 5.878, 20.897], [-26.691, 5.884, 19.185], [-25.297, 5.033, 18.586], [-28.097, 6.724, 22.155], [-28.096, 8.393, 23.403], [-28.096, 8.398, 25.134], [-26.636, 7.566, 25.611], [-28.097, 8.396, 20.91], [-28.097, 8.377, 19.19], [-26.687, 7.534, 18.688], [-23.767, 4.213, 22.074], [-23.741, 5.886, 23.317], [-23.735, 5.884, 25.052], [-22.278, 5.044, 25.5], [-23.805, 5.869, 20.807], [-23.84, 5.884, 19.079], [-22.424, 5.035, 18.492], [-25.21, 6.722, 22.109], [-25.189, 8.389, 23.362], [-25.186, 8.392, 25.095], [-23.725, 7.554, 25.548], [-25.236, 8.4, 20.862], [-25.252, 8.374, 19.136], [-23.834, 7.546, 18.629], [-20.877, 4.206, 21.988], [-20.852, 5.879, 23.227], [-20.844, 5.874, 24.963], [-19.397, 5.032, 25.421], [-20.914, 5.862, 20.718], [-20.951, 5.883, 18.987], [-19.512, 5.037, 18.429], [-22.324, 6.714, 22.019], [-22.296, 8.38, 23.276], [-22.288, 8.382, 25.011], [-20.835, 7.541, 25.463], [-22.354, 8.397, 20.779], [-22.378, 8.372, 19.053], [-20.944, 7.552, 18.548], [-17.98, 4.204, 21.921], [-17.968, 5.873, 23.161], [-17.966, 5.867, 24.899], [-16.53, 5.026, 25.388], [-17.996, 5.86, 20.636], [-18.009, 5.884, 18.876], [-16.527, 5.038, 18.405], [-19.428, 6.706, 21.933], [-19.408, 8.372, 23.194], [-19.404, 8.372, 24.929], [-17.962, 7.531, 25.403], [-19.453, 8.391, 20.702], [-19.47, 8.37, 18.977], [-18.008, 7.575, 18.494], [-15.079, 4.204, 21.922], [-15.09, 5.873, 23.162], [-15.093, 5.867, 24.9], [-13.662, 5.032, 25.422], [-15.061, 5.86, 20.639], [-15.047, 5.884, 18.881], [-13.547, 5.037, 18.43], [-16.529, 6.702, 21.895], [-16.53, 8.369, 23.159], [-16.53, 8.368, 24.894], [-15.097, 7.531, 25.404], [-16.529, 8.389, 20.67], [-16.528, 8.374, 18.944], [-15.049, 7.573, 18.495], [0.17, 0.012, 15.956], [-2.95, 0.002, 16.024], [-6.966, 0.002, 16.024], [-10.091, 0.012, 15.957], [-13.386, 0.032, 15.988], [-16.528, 0.041, 15.97], [-19.662, 0.033, 15.988], [-21.352, 2.513, 15.118], [-1.534, 2.511, 15.137], [-4.958, 2.495, 15.064], [-8.383, 2.511, 15.136], [-11.7, 2.513, 15.12], [-14.92, 2.52, 15.192], [-18.132, 2.52, 15.196], [-21.482, 0.0, 13.198], [-1.652, 0.0, 13.198], [-4.958, 0.0, 13.198], [-8.262, 0.0, 13.198], [-11.567, 0.0, 13.198], [-14.872, 0.0, 13.198], [-18.177, 0.0, 13.198], [-19.83, 2.504, 12.369], [0.0, 2.504, 12.369], [-3.305, 2.504, 12.369], [-6.61, 2.504, 12.369], [-9.915, 2.504, 12.369], [-13.22, 2.504, 12.369], [-16.525, 2.504, 12.369], [-19.83, 0.0, 10.45], [0.0, 0.0, 10.45], [-3.305, 0.0, 10.45], [-6.61, 0.0, 10.45], [-9.915, 0.0, 10.45], [-13.22, 0.0, 10.45], [-16.525, 0.0, 10.45], [-18.177, 2.504, 9.589], [-21.482, 2.504, 9.589], [-1.652, 2.504, 9.589], [-4.958, 2.504, 9.589], [-8.262, 2.504, 9.589], [-11.567, 2.504, 9.589], [-14.872, 2.504, 9.589], [-18.177, 0.0, 7.7], [-21.482, 0.0, 7.7], [-1.652, 0.0, 7.7], [-4.958, 0.0, 7.7], [-8.262, 0.0, 7.7], [-11.567, 0.0, 7.7], [-14.872, 0.0, 7.7], [-16.525, 2.504, 6.855], [-19.83, 2.504, 6.855], [0.0, 2.504, 6.855], [-3.305, 2.504, 6.855], [-6.61, 2.504, 6.855], [-9.915, 2.504, 6.855], [-13.22, 2.504, 6.855]]}}], "notes_on_the_results": {"notes": ["a bond in the sheet has changed by over 10%, so the barriers only say where the free sheet's edges would lie"]}, "run_times": ["starting structure from the learned potential PET-MAD, 2 runs (154 to 168 atoms): 153 to 155 s each on 16 vCPUs (AMD EPYC).", "r²SCAN+rVV10 relaxation in our DFT code, 2 runs (154 to 168 atoms): 1,489 to 2,179 s each on 60 vCPUs (AMD EPYC).", "r²SCAN+rVV10 single point in our DFT code, 2 runs (154 to 168 atoms): 190 to 252 s each on 60 vCPUs (AMD EPYC).", "r²SCAN+rVV10 single points on the whole and its two parts in our DFT code, 2 runs (154 to 168 atoms): 295 to 479 s each on 60 vCPUs (AMD EPYC)."]}